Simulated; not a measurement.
{"formula": "NaAuH3", "space_group": "P-1", "property": "spin–orbit splittings at the band edges", "method": {"name": "r²SCAN with spin–orbit coupling", "program": "dft", "known_error": "In our tests on 11 semiconductors with no atom heavier than tellurium, r²SCAN's split-off energies were typically 5% under the measured ones (in Carrier and Wei, arXiv:cond-mat/0403409), while its gaps are usually too narrow, and its spin splittings have had only one test against measurement (Sakano et al., arXiv:1205.3005)."}, "notes": ["The bands, and so the gap, were made self-consistent with spin–orbit coupling, with no atom moved.", "The crystal has an inversion, which with time reversal keeps every level twofold, so no band's spins are split.", "Coordinates of k are in the reciprocal axes of the conventional cell.", "The remaining notes are on the crystal's structure and ground state.", "The gap in r²SCAN+rVV10 is typically 20 to 30% too narrow, by our tests.", "With spin–orbit coupling a gap in r²SCAN+rVV10 is usually too narrow, so it needn't be nearer the real one than the gap without."], "caution": "The crystal's structure or ground state is in some doubt; see the notes after the results.", "structure": {"cell": {"a": 3.547, "b": 5.293, "c": 7.266, "alpha": 74.37, "beta": 86.2, "gamma": 91.03}, "sites": [["Na", "2i", 0.2258, 0.3298, 0.2319], ["Au", "2i", 0.2734, 0.1502, 0.8156], ["H", "2i", 0.0367, 0.4443, 0.5406], ["H", "2i", 0.2584, 0.3945, 0.9136], ["H", "2i", 0.2917, 0.9311, 0.6927]], "relaxed_in": "r²SCAN+rVV10", "starting_structure": "a calculated one from the Alexandria database"}, "values": {"r²SCAN_gap_without_the_coupling_eV": 2.15, "r²SCAN_gap_with_the_coupling_eV": 2.01, "valence_top_at": "near k = (−0.4, 0.35, 0.02)", "conduction_bottom_at": "near k = (0.48, −0.2, 0.34)", "valence_spin_splitting_meV": 0, "valence_spin_splitting_coefficient_α_eV_Å": 0, "conduction_spin_splitting_meV": 0, "conduction_spin_splitting_coefficient_α_eV_Å": 0}, "ground_state": {"method": "r²SCAN+rVV10", "program": "dft", "energy_above_hull_meV_per_atom": 38, "magnetic_order": "none"}, "notes_on_the_results": {"notes": ["Without the coupling, neither edge is a threefold level that lies clear of the other bands, so no split-off energy is given.", "The remaining notes are on the crystal's structure and ground state.", "The crystal's strongest bonds, judged by their lengths, formed layers before its relaxation, and now form a three-dimensional network."]}, "run_times": {"this_property": ["r²SCAN single point (10 atoms, 80 k-points): 7 s on 4 vCPUs (Intel Xeon).", "r²SCAN single point (10 atoms, 330 k-points): 8 s on 16 vCPUs (Intel Xeon).", "r²SCAN single point with band energies, 2 runs (10 atoms, 80 k-points): 8 s (bands at 236 k-points) and 8 s (bands at 137 k-points) on 16 vCPUs.", "r²SCAN single point with band energies, 2 runs (10 atoms, 80 k-points): 8 s (bands at 30 k-points) and 18 s (bands at 105 k-points) on 4 vCPUs (Intel Xeon).", "r²SCAN+SOC single point with band energies (10 atoms, 80 k-points, with a search for the band edges over many further k-points): 12 s on 16 vCPUs (Intel Xeon).", "Together these used 12 vCPU-minutes."]}}